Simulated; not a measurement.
{"formula": "SrTiO3", "space_group": "I4/mcm", "property": "point defect", "of": {"defect": "Nb on Ti's site"}, "method": {"name": "DD-RSH-CAM supercell at one k-point, with the atoms held where r²SCAN left them after a search in PBEsol, and corrected for its size", "program": "VASP 6.6.1, with our DFT code for the band gap and the permittivities, and pydefect 0.10.1 for the correction", "known_error": "Seventeen donors' levels were 0.19 eV from measured ones on average, but the six deeper than 0.1 eV were 0.4 off and the worst 1.7."}, "notes": ["Only the nearest neighbours are listed, so longer bonds may be left out.", "A shallow level's depth isn't the hybrid's own, since the model takes its mass and permittivity from the study in r²SCAN.", "The remaining notes are on the crystal's structure and ground state.", "The gap in r²SCAN is typically 20 to 30% too narrow, by our tests."], "caution": "Some of these results are doubtful; see the notes after them.", "values": {"host_band_gap_eV": 4.31, "stable_charges": [1, 0], "further_charges_may_be_stable": true, "transition_levels": [{"charges": "+1/0", "above_valence_band_eV": 4.31, "below_conduction_band_eV": 0.0, "kind": "shallow donor"}]}, "structure": {"cell": {"a": 5.518, "c": 7.827}, "sites": [["Sr", "4b", 0, 0.5, 0.25], ["Ti", "4c", 0, 0, 0], ["O", "4a", 0, 0, 0.25], ["O", "8h", 0.2333, 0.7333, 0]], "relaxed_in": "r²SCAN", "starting_structure": "a calculated one from the Materials Project"}, "ground_state": {"method": "r²SCAN", "program": "our DFT code", "energy_above_hull_meV_per_atom": 0, "magnetic_order": "none"}, "notes_on_the_results": {"notes": ["By its imaginary polar vibration the perfect crystal would distort at 0 K, and these numbers are for the undistorted form.", "Charges from +1 to −1 were calculated, in a supercell of 60 atoms whose images lie 9.6 Å apart. There, at one mean-value k-point, away from Γ, VASP relaxed seven defect structures with PBEsol, and then, with r²SCAN, the best at each charge that the defect held. A relaxation stops, often at its first step in the second functional, once it is predicted to gain under 4 meV more in the first or 8 meV in the second, and that gain is counted. One that runs out of steps may have up to 50 meV left. The size correction (after Kumagai and Oba) uses a static permittivity taken as over 200. In our DFT code's perturbation theory with r²SCAN a polar vibration is imaginary, at 88i cm⁻¹, so the crystal has no static permittivity of its own, and that vibration is taken as real and very soft.", "VASP then ran DD-RSH-CAM on two of the defect's structures and on the perfect cell, with the atoms held. Those are the states that were stable in r²SCAN or might become so, and the hybrid hasn't tested any other charge. The valence-band top is the perfect cell's highest level, moved by r²SCAN's step from its k-point to the true top, and the gap of 4.3 eV is DD-RSH-CAM's by our DFT code. DD-RSH-CAM's share of exact exchange falls from 100% at short range to 18% at long range, which is the inverse of the crystal's electronic permittivity, and is half way between at 0.3 Å. Where a band edge is made of d levels whose shell isn't full, DD-RSH-CAM's gap can be far too wide: by 1 to 3 eV in the monoxides from MnO to NiO (Liu et al., 2020, J. Phys.: Condens. Matter 32, 015502). In our tests it is 0.7 eV too wide in TiO₂, whose shell is empty, and in LiCoO₂, whose cobalt has no moment, it is 6.5 eV where HSE06 gives 4.2.", "As the Fermi level rises through the gap, the defect's charge goes from +1 to 0. (+1/0) is shallow: no deeper state of its electron was found, and a hydrogen-like model with a calculated band mass of 0.84 free-electron masses binds it by under 0.01 eV. No negative state was found to be stable in the gap.", "Counting from the valence-band top, the study from r²SCAN's energies, in HSE06's gap of 3.4 eV, has (+1/0) shallow, under 0.01 eV from the conduction-band bottom by a hydrogen-like model.", "At a charge of +1, it has 6 O at 1.98 Å, where Ti had 6 O at 1.96 Å.", "In DD-RSH-CAM some of the charge is in a band at a charge of 0, so that state is left out.", "Where Nb has a partly filled d or f shell, its levels are less sure, since its structures and spins are r²SCAN's, and a hybrid too can misplace such a shell. At a charge of −1 the extra electrons spread widely from each of the search's usual starting structures that settled in PBEsol, whose conduction band lies too low. So three distorted starting structures were relaxed again at a k-point where that band lies 0.09 eV higher. None gave a settled structure with those electrons localised in the gap. A DX centre isn't ruled out.", "These further numbers aren't settled. A state at a charge of 0 isn't counted, since some of the charge is in a band. If it is counted, then by DD-RSH-CAM's own states, at +1 and 0, (+1/0) lies 0.13 eV below the conduction-band bottom. The energy of so spread an electron depends on the cell. At its one k-point, the perfect crystal's lowest empty level lies 0.37 eV above the conduction-band bottom, and the electron gains up to 0.36 eV by exchange with itself."]}, "run_times": {"this_property": ["Our DFT code, r²SCAN DFPT permittivity and Born charges with their ground state (10 atoms, 5×5×5 k-mesh, further k-points of its own for the field's response): 9 s on 16 vCPUs (AMD EPYC).", "Our DFT code, RPA@r²SCAN dielectric matrix at one q-point with its ground state (10 atoms, 4 k-points, 1,070 empty bands, 150 eV screening cutoff): 11 s on 16 vCPUs (AMD EPYC).", "Our DFT code, DD-RSH-CAM single point (10 atoms, 75 k-points): 15 s on 16 vCPUs (AMD EPYC).", "Our DFT code, DD-RSH-CAM's screened stand-in single point with band energies (10 atoms, 75 k-points, bands at 3 k-points): 39 s on 16 vCPUs (AMD EPYC).", "Our DFT code, r²SCAN single point, 2 runs (10 atoms): 5 s (75 k-points) and 8 s (7×7×7 k-mesh) on 4 vCPUs (AMD EPYC).", "Our DFT code, HSE06 single point with band energies (10 atoms, 75 k-points, bands at 3 k-points): 20 s on 16 vCPUs (AMD EPYC).", "Our DFT code, r²SCAN single point with band energies (10 atoms, 6×6×6 k-mesh, bands at 4 k-points): 7 s on 4 vCPUs (AMD EPYC).", "Our DFT code, r²SCAN DFPT Γ-point phonons, permittivity and Born charges with their ground state (10 atoms, 5×5×5 k-mesh, further k-points of its own for the field's response): 16 s on 16 vCPUs (AMD EPYC).", "pydefect, finite-size charge corrections, 10 runs: 2 to 5 s each on 4 vCPUs (AMD EPYC), summing to 25 s.", "Its runs, timed or not, include those on the perfect crystal, and the semilocal search for the defect's structures."]}}